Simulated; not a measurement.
{"formula": "K2Sc2USe6", "space_group": "C2/m", "property": "Bader charges", "method": {"name": "r²SCAN+rVV10, with Bader's analysis of the density", "program": "our DFT code", "known_error": "In our tests on over 100 crystals, our DFT code's and VASP's mean charges of an element differed by 0.01 e in the median, and by about 0.3 e at most, in perchlorates, where our DFT code's match a calculation with all the electrons."}, "notes": ["A Bader charge is not an oxidation state: in a salt it's usually smaller, and in an alloy it also counts how the atoms share the space.", "Our own script averages the atoms' charges, and gives any maximum of the density on a bond between two like atoms of a non-metal or metalloid to those atoms.", "The values leave out spin–orbit coupling.", "The remaining notes are on the crystal's structure and ground state.", "A partly filled 5f shell has several states in r²SCAN, and a calculation can end in one that is up to 0.1 eV per atom above the lowest, with another gap and another ranking of the magnetic orders.", "The ground state's moments on uranium are the spins alone, without the orbital moments that spin–orbit coupling brings. The real moments on uranium, and their order, may be quite different, or they may vanish.", "r²SCAN puts the filled 5f levels of uranium too high and the empty ones too low, so the real gap may be much wider than r²SCAN's.", "With spin–orbit coupling a gap in r²SCAN+rVV10 is usually too narrow, so it needn't be nearer the real one than the gap without.", "r²SCAN+rVV10 can choose the wrong magnetic order, or give one to a crystal that really has none."], "caution": "The crystal's structure or ground state is in some doubt; see the notes after the results.", "values": {"mean_charges_e": {"K": 0.81, "Sc": 1.81, "U": 1.99, "Se": -1.21}, "mean_basin_volumes_Å3": {"K": 22.0, "Sc": 10.9, "U": 20.5, "Se": 37.5}}, "structure": {"cell": {"a": 6.931, "b": 11.984, "c": 7.996, "beta": 106.4}, "sites": [["K", "4g", 0, 0.1649, 0], ["Sc", "4h", 0, 0.334, 0.5], ["U", "2c", 0, 0, 0.5], ["Se", "4i", 0.2817, 0, 0.3011], ["Se", "8j", 0.2374, 0.1715, 0.6978]], "relaxed_in": "r²SCAN+rVV10", "starting_structure": "a calculated one from the Alexandria database"}, "ground_state": {"method": "r²SCAN+rVV10", "program": "our DFT code", "energy_above_hull_meV_per_atom": 2, "magnetic_order": "antiferromagnetic", "kind_of_order_is_decided_in_this_method": false}, "notes_on_the_results": {"notes": ["The basins leave out 2% of the cell, where the density is under 0.001 electrons per bohr³.", "The remaining notes are on the crystal's structure and ground state.", "The magnetic order is undecided, since the orders that were compared may have ended in different structures or states.", "The ground state's band edges weren't searched for again with spin–orbit coupling, so its gap with that may be too wide."]}, "run_times": {"this_property": ["Our DFT code, r²SCAN+rVV10 single point with Bader charges, with its SCF unconverged (22 atoms, 72 k-points, spin-polarised): 13 min on 16 vCPUs (Intel Xeon).", "Our DFT code, r²SCAN+rVV10 single point with Bader charges (22 atoms, 72 k-points, spin-polarised): 15 min on 32 vCPUs (AMD EPYC).", "Together these used 11 vCPU-hours."]}}